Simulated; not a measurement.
{"formula": "Ta5Ru", "space_group": "P4/mmm", "property": "plasma frequency and Fermi velocity", "method": {"name": "r²SCAN", "program": "The DFT code and BoltzTraP2 26.3.1", "known_error": "In our tests on 28 metals, its plasma frequencies missed the measured ones by 13% in the median and were mostly too high, most of all in the magnets Fe and FeSn, at 1.7 and 2.6 times the measured."}, "notes": ["BoltzTraP2 interpolated the bands from 462 irreducible k-points. The sums over the Fermi surface are at 300 K, without spin–orbit coupling. The plasma frequency is Drude's, unscreened. All electrons are taken to have one mean free path λ, which isn't calculated. Correlations that make electrons heavier are left out."], "caution": "The crystal's structure or ground state is in some doubt; see the notes after the results.", "structure": {"cell": {"a": 3.22, "c": 9.949}, "sites": [["Ta", "1a", 0, 0, 0], ["Ta", "2g", 0, 0, 0.3415], ["Ta", "2h", 0.5, 0.5, 0.1699], ["Ru", "1d", 0.5, 0.5, 0.5]], "relaxed_in": "r²SCAN", "starting_structure": "a calculated one from the Alexandria database"}, "values": {"plasma_frequency_eV": 5.97, "rms_fermi_velocity_1e5_m_per_s": 5.77, "resistivity_times_mean_free_path_1e-16_ohm_m2": 8.55, "lowest_plasma_frequency_eV": 4.02, "highest_plasma_frequency_eV": 6.74, "resistivity_times_mean_free_path_along_best_axis_1e-16_ohm_m2": 6.58, "resistivity_times_mean_free_path_along_worst_axis_1e-16_ohm_m2": 21.3}, "ground_state": {"method": "r²SCAN", "program": "dft", "energy_above_hull_meV_per_atom": 20, "magnetic_order": "none"}, "notes_on_the_results": {"notes": ["The plasma frequency is 6.74 eV in the ab plane and 4.02 along c, with a root mean square of 5.97. On their own k-mesh, these sums have 0.71 states per eV and atom at the Fermi level.", "The resistivity times λ is 6.58 × 10⁻¹⁶ Ω m² in the ab plane and 21.3 along c, with a harmonic mean of 8.55.", "The remaining notes are on the crystal's structure and ground state.", "The crystal lies 20 meV per atom above another structure of this formula, one from Alexandria in space group C2/m."]}, "run_times": {"this_property": ["r²SCAN single point with band energies, 4 runs (6 atoms, 432 k-points): from 10 s (bands at 84 k-points) to 22 s (bands at 320 k-points) on 4 vCPUs, summing to 69 s.", "r²SCAN single point with band energies (6 atoms, 432 k-points, bands at 462 k-points): 7 s on 16 vCPUs (AMD EPYC).", "BoltzTraP2, band interpolation and Boltzmann transport, 3 runs (6 atoms, 7 bands): from 6 s (84 irreducible k-points) to 9 s (462 irreducible k-points) on 4 vCPUs (AMD EPYC), summing to 21 s.", "Together these used 7.9 vCPU-minutes."]}}